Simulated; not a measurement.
{"formula": "CaC4O4", "space_group": "I4_1/amd", "property": "lattice thermal conductivity", "of": {"temperature_K": 300}, "method": {"name": "the phonons' Boltzmann equation with three-phonon, four-phonon and isotope scattering, and wave-like tunnelling between branches, on forces from r²SCAN", "program": "The DFT code, phono3py 4.13 and FourPhonon 1.3, with our own scripts for the force constants", "known_error": "In our tests near 300 K, some in PBEsol, crystals that were too anharmonic for this method or had imaginary modes came out at 0.3 to 4 times the measured value."}, "notes": ["The crystal is taken as perfectly ordered, and any mixing of its elements on one kind of site, as in a solid solution, would usually lower the conductivity, and greatly if their masses differ widely.", "An element's sites are numbered in the order in which the structure lists them.", "Wavevectors q are in the reciprocal axes of the conventional cell.", "The remaining notes are on the crystal's structure and ground state.", "The gap in r²SCAN is typically 20 to 30% too narrow, by our tests."], "caution": "Some of these results are doubtful; see the notes after them.", "structure": {"origin_choice": 2, "cell": {"a": 6.9, "c": 10.211}, "sites": [["Ca", "4a", 0, 0.75, 0.125], ["C", "8e", 0, 0.25, 0.1749], ["C", "8e", 0, 0.25, 0.3159], ["O", "16h", 0, 0.0901, 0.1162]], "relaxed_in": "r²SCAN", "starting_structure": "a calculated one from the Materials Project"}, "values": {"conductivity_W_per_m_K": null}, "ground_state": {"method": "r²SCAN", "program": "dft", "energy_above_hull_meV_per_atom": 352, "magnetic_order": "none"}, "notes_on_the_results": {"notes": ["The conductivity isn't settled, since at 300 K the calculated widths of its phonons are on average 39.5% of their frequencies, counting none as over 100%, and we trust this perturbation theory only up to 8%. Without four-phonon scattering, whose calculated rates are unsure once they are so high, the mean width would be 9.6%. The fitted force constants give no imaginary phonon.", "The solution itself came to 0.95 W/(m K), as a mean over directions. That and the figures below may be far off, and count as no values. In our tests, crystals that were too anharmonic mostly came out at 0.4 to 0.9 times their measured conductivities, but CuI at 4 times. The force constants were fitted to the forces in 66 randomly displaced supercells, with Born charges found by perturbation theory with r²SCAN.", "By direction, the solution came to 0.80 W/(m K) in the plane of a and b, and 1.25 along c.", "The heat capacity is 1.90 MJ/(m³ K). In displacements as large as classical thermal motion's, the cubic forces are 14% of the harmonic ones. The strongest bonds set that figure, which says little of a loosely held atom. Over all the modes, most of which carry little heat, the phonons' widths are on average 39.5% of their frequencies, and would be 9.6% without four-phonon scattering. Four-phonon collisions make 63% of the scattering of those that carry the heat.", "Half of the heat is carried by phonons below 67 cm⁻¹, and nine tenths below 269, in a spectrum that reaches 2275 and whose widest gap runs from 1654 to 2275. Half is carried by free paths of over 0.53 nm, in modes that hold 3.2% of the heat capacity. Half is carried by phonons that are faster than 2.9 km/s, and half by those that live longer than 0.19 ps. These medians follow whichever modes still carry the heat, so more scattering can raise them.", "By frequency, in steps of 50 cm⁻¹ from zero, the shares of the heat are 24, 39, 8, 14, 3 and 8%, with 5% above 300. By branch, counted from the lowest at each wavevector, the first 6 carry 22, 16, 9, 6, 5 and 2%, and the other 48 together 39%.", "These are the 8 modes with the largest shares of the heat on this mesh of 490 wavevectors, each with its number of equivalent wavevectors, its frequency, speed and lifetime, and their joint share: branch 1 at q = (1/7, 0, 0), ×4, 11 cm⁻¹, 1.6 km/s, 14 ps, 3.6%; branch 1 at q = (1/7, 0, 1/5), ×8, 16 cm⁻¹, 1.6 km/s, 6.8 ps, 3.2%; branch 1 at q = (2/7, 1/7, 2/5), ×16, 59 cm⁻¹, 5.2 km/s, 0.39 ps, 2.7%; branch 2 at q = (1/7, 0, 0), ×4, 14 cm⁻¹, 2.1 km/s, 5.1 ps, 2.3%; branch 2 at q = (2/7, 1/7, 0), ×8, 52 cm⁻¹, 4.5 km/s, 0.82 ps, 2.3%; branch 1 at q = (2/7, 1/7, 1/5), ×16, 52 cm⁻¹, 4.0 km/s, 0.52 ps, 2.2%; branch 1 at q = (1/7, 1/7, 1/5), ×8, 48 cm⁻¹, 3.8 km/s, 0.92 ps, 2.2%; branch 4 at q = (1/7, 0, 1/5), ×8, 67 cm⁻¹, 7.3 km/s, 0.21 ps, 2.0%. The modes nearest Γ also stand for the longer waves that the mesh misses, so their shares, and those of the lowest frequencies, depend on the mesh. The four-phonon rates are sampled at random, so the lifetime and share of a mode that is scattered mostly that way can be far off.", "It would be 74% higher without four-phonon scattering, the same with one isotope of each element, and the same by relaxation times, which treat every collision as resisting the flow. Tunnelling between modes gives 74% of it, or 0.71 W/(m K), which is left out of the shares of the heat above. Our own correction for the longest sound waves, which phono3py's mesh samples poorly, gives 2% of the conductivity. In grains of 100 nm, whose walls scatter every phonon, it is 0.94 W/(m K), or 99% as much. That includes 0.71 W/(m K) of tunnelling, which was calculated again with the walls' scattering added to the modes' widths. Of the heat in those grains, tunnelling aside, half is carried below 69 cm⁻¹ and nine tenths below 270, and the lowest three branches carry 47%. With tunnelling, the conductivity within such a grain is 0.79 W/(m K) along a, 0.79 along b and 1.25 along c. Tunnelling isn't calculated again for the mean values without four-phonon scattering and with one isotope of each element, but is held at 0.71 W/(m K).", "By the fitted force constants, the lowest optical mode at Γ is 62 cm⁻¹, moving the atoms mostly perpendicular to c, with 63% of its kinetic energy on O and 28% on Ca; and the lowest mode of the waves that double the cell, at the zone-boundary point q = (0, 0, 1), is 21 cm⁻¹, moving the atoms mostly perpendicular to c, with 63% of its kinetic energy on O, 26% on Ca and 10% on C (10% on C1). Under 40 cm⁻¹ the fit can be off by tens of cm⁻¹, and can hide a weak instability. A mode can be low because its atoms are heavy, so these shares needn't show which atom is held most loosely.", "At 300 K its phonons are strongly damped. Heat then also shifts their frequencies, which is left out, and can change the value by a third or more. The widths and the four-phonon share may be too high, and the conductivity too low, since the crystal has stiff bonds, with phonons up to 2275 cm⁻¹, and where such bonds swing, as in a molecular ion, this method can overstate four-phonon scattering.", "In its harmonic spectrum, by frozen waves, a mode at Γ or on the zone's boundary is too soft, beside the calculation's noise, to be sure of its frequency or that it's real."]}, "run_times": {"this_property": ["Drawing of randomly displaced supercells: 2 s on 4 vCPUs (AMD EPYC).", "r²SCAN single point, 34 runs: from 5 s (72 atoms, 4 k-points) to 15 s (90 atoms, 9 k-points) on 16 vCPUs (AMD EPYC), summing to 5.0 min.", "r²SCAN single point, 36 runs: from 9 s (72 atoms, 2 k-points) to 28 s (90 atoms, 2 k-points) on 4 vCPUs, summing to 10 min.", "r²SCAN DFPT permittivity and Born charges with their ground state (18 atoms, 75 k-points, further k-points of its own for the field's response): 24 s on 4 vCPUs (Intel Xeon Platinum 8488C).", "phono3py and FourPhonon, phonon Boltzmann transport with three-phonon scattering and randomly sampled four-phonon processes, after a fit of force constants to given forces (18 atoms, 490 three-phonon q-points): 3.1 min on 16 vCPUs (AMD EPYC).", "Together these used 2.9 vCPU-hours."]}}